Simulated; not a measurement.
{"formula": "Y2Ge2Bi", "space_group": "P4/mbm", "property": "Bader charges", "method": {"name": "r²SCAN, with Bader's analysis of the density", "program": "our DFT code", "known_error": "In our tests on over 100 crystals, our DFT code's and VASP's mean charges of an element differed by 0.01 e in the median, and by about 0.3 e at most, in perchlorates, where our DFT code's match a calculation with all the electrons."}, "notes": ["A Bader charge is not an oxidation state: in a salt it's usually smaller, and in an alloy it also counts how the atoms share the space.", "Our own script averages the atoms' charges, and gives any maximum of the density on a bond between two like atoms of a non-metal or metalloid to those atoms.", "Electrons between the atoms, as in an electride, count as an atom's unless the density has a maximum there.", "The values leave out spin–orbit coupling."], "values": {"mean_charges_e": {"Y": 1.62, "Ge": -1.28, "Bi": -0.67}, "mean_basin_volumes_Å3": {"Y": 17.1, "Ge": 26.8, "Bi": 33.7}}, "structure": {"cell": {"a": 7.703, "c": 4.092}, "sites": [["Y", "4g", 0.1801, 0.6801, 0], ["Ge", "4h", 0.3849, 0.8849, 0.5], ["Bi", "2b", 0, 0, 0.5]], "relaxed_in": "r²SCAN", "starting_structure": "a calculated one from the Alexandria database"}, "ground_state": {"method": "r²SCAN", "program": "our DFT code", "energy_above_hull_meV_per_atom": 133, "magnetic_order": "none"}, "run_times": {"this_property": ["Our DFT code, r²SCAN single point with Bader charges (10 atoms, 384 k-points): 24 s on 4 vCPUs (Intel Xeon)."]}}